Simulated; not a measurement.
{"formula": "La3Nb0.7Sb0.3O7", "space_group": "Cmcm", "property": "random alloy", "of": {"alloy": "La3Nb1-xSbxO7", "x": 0.3}, "method": {"name": "r²SCAN on a special quasirandom cell of 110 atoms, at 0 K and without the entropy of mixing; the gap is HSE06's without spin–orbit coupling, self-consistent on one k-point, plus what a dense mesh adds in the end members, and with degenerate band edges averaged", "program": "The DFT code, and icet 4.0 for the arrangement"}, "notes": ["A point with no name holds a band edge of an end member, and in the alloy may lie on a valley's slope.", "In our tests two codes' mixing energies differed by up to 1.3 meV per atom, which here would be 0.07 eV in the interaction parameter.", "The cell holds only 3 Sb atoms, so it is a rough stand-in for a random alloy.", "The distances are means over each shared site's 6 nearest atoms in the structure that is given, and leave out any bond that the cell has formed since.", "Coordinates of k are in the reciprocal axes of the conventional cell."], "caution": "Some of these results are doubtful; see the notes after them.", "structure": {"cell": {"a": 11.186, "b": 7.622, "c": 7.769}, "sites": [["La", "4a", 0, 0, 0], ["La", "8g", 0.2266, 0.2986, 0.25], [{"Nb": 0.7, "Sb": 0.3}, "4b", 0, 0.5, 0], ["O", "4c", 0, 0.4315, 0.25], ["O", "8g", 0.1306, 0.0247, 0.25], ["O", "16h", 0.1249, 0.3173, 0.5348]], "relaxed_in": "r²SCAN", "starting_structure": "one between the relaxed La3NbO7 and La3SbO7, both begun in the structure of La3NbO7, which is a calculated one from the Materials Project"}, "values": {"band_gap_eV": 4.58, "band_gap_with_spin_orbit_eV": 4.58, "gap_type": "indirect", "valence_top_at": "zone-boundary point k = (1, 0, 0)", "conduction_bottom_at": "Γ", "least_direct_gap_eV": 4.66, "gaps_to_the_conduction_edge_at_other_points_eV": {"zone-boundary point k = (0.5, 0.5, 0)": 4.58, "near k = (0.67, 0, 0)": 4.65, "near k = (0, 0.29, 0)": 4.7}, "bowing_at_this_x_eV": null, "end_members_gaps_in_this_structure_eV": {"La3NbO7": 4.35, "La3SbO7": 4.62}, "mixing_energy_meV_per_atom": -0.6, "interaction_parameter_eV_per_shared_site": -0.034, "formation_energy_eV_per_atom": -3.451, "density_g_per_cm3": 6.32, "volume_Å3_per_atom": 15.05, "volume_above_vegards_law_percent": 0.4, "mean_lengths_of_the_given_structures_bonds_Å": {"Nb–O": 2.0, "Sb–O": 2.0}}, "ground_state": {"method": "r²SCAN", "program": "dft", "energy_above_hull_meV_per_atom": 1}, "notes_on_the_results": {"notes": ["The cell didn't keep the structure that is given, since the atoms of one kind of site moved 0.17 Å together, so its values are those of a distorted form.", "The gap lies 0.2 eV above the line between the end members', which may come from a distortion that they weren't free to make, or from so small a cell's lack of the clusters that would narrow it.", "The bowing has no value, since the cell left the end members' symmetry. Taken as they stand, the gaps would give −0.74 eV.", "By a learned potential, La3NbO7 would distort in this structure and gain 2 meV per atom. Its energy and volume leave that out, while the alloy's cell was free to distort, so the mixing energy may be too low, and the departure from Vegard's law may be the distortion's.", "The structure is the supercell's average, in La3NbO7's symmetry, and the atoms lie up to 0.22 Å from its sites. A learned potential took the relaxation's first steps, and DFT finished it.", "The formation energy is relative to double hcp La, bcc Nb, rhombohedral Sb and O₂ molecules."], "on_the_method": {"known_error": "In our tests on 35 oxides of early transition metals to which it gave over 4 eV, HSE06's gap was always wider than the measured one, mostly an edge of absorption, by 1.0 eV on average."}}, "run_times": {"this_property": ["r²SCAN single point, 2 runs (22 atoms): 13 s (36 k-points, spin-polarised) and 32 s (128 k-points) on 4 vCPUs.", "r²SCAN relaxation (22 atoms, 36 k-points, 5 steps): 5 s on 16 vCPUs (AMD EPYC).", "r²SCAN single point with band energies, 2 runs (22 atoms, 36 k-points): 5 s (bands at 26 k-points) and 7 s (bands at 55 k-points) on 16 vCPUs (AMD EPYC).", "The learned potential PET-MAD, first guess at the structure, which DFT may not use (22 atoms): 12 s on 4 vCPUs (AMD EPYC).", "r²SCAN single point, 4 runs (22 atoms): from 32 s (40 k-points) to 35 s (36 k-points, spin-polarised) on 4 vCPUs (Intel Xeon), summing to 2.2 min.", "r²SCAN relaxation, 2 runs: 6 s (22 atoms, 36 k-points, 5 steps) and 3.7 min (110 atoms, 2×2×2 k-mesh, 6 steps) on 16 vCPUs.", "r²SCAN single point with band energies, 2 runs: 14 s (22 atoms, 36 k-points, bands at 55 k-points) and 86 s (110 atoms, 1 k-point, bands at 8 k-points) on 16 vCPUs (Intel Xeon).", "r²SCAN single point with band energies, 4 runs (22 atoms): from 15 s (5 k-points, bands at 6 k-points) to 24 s (36 k-points, bands at 10 k-points) on 4 vCPUs (Intel Xeon), summing to 76 s.", "The learned potential PET-MAD, relaxations of the shaken end members, with the choice of their supercell (110 atoms): 2.6 min on 4 vCPUs (AMD EPYC).", "HSE06 single point with band energies, 4 runs (22 atoms, bands at 6 k-points): from 19 s (3×3×3 k-mesh) to 61 s (5 k-points) on 16 vCPUs, summing to 2.9 min.", "icet and the learned potential PET-MAD, search for a special quasirandom structure, and its relaxation to start DFT from (110 atoms): 2.3 min on 4 vCPUs (AMD EPYC).", "r²SCAN+SOC single point with band energies, 2 runs (22 atoms, 5 k-points, bands at 6 k-points): 12 to 13 s each on 16 vCPUs (Intel Xeon).", "HSE06 single point with unfolded bands (110 atoms, 1 k-point, bands at 6 k-points): 82 min on 16 vCPUs (Intel Xeon).", "Together these used 25 vCPU-hours.", "Its runs, timed or not, include those on its pure end members."]}}